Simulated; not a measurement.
{"formula": "K3Nb3O6(BO3)2", "space_group": "P31m", "property": "Seebeck coefficient against doping and temperature", "of": {"carriers": "electrons"}, "method": {"name": "Boltzmann equation at a constant relaxation time, on r²SCAN's bands with spin–orbit coupling", "program": "The DFT code and BoltzTraP2 26.3.1", "known_error": "In our only tests with gaps over 1 eV in r²SCAN, on three oxides and TiCoSb, whose gaps reach 2.2 eV, it fell short of all 14 measured coefficients, typically by a third."}, "notes": ["BoltzTraP2 interpolated the bands from 107 k-points that symmetry leaves distinct, and misses further points near the edges by about 2 meV.", "Each mass is that of one parabolic band with as many electrons and the same conductivity or Seebeck coefficient.", "The values without an axis are for grains of all orientations side by side.", "While one sign of carrier conducts, the coefficient depends on how the relaxation time changes with energy, and not on its length. The second set of values has scattering in proportion to the density of states, which in doped crystals missed measurements by more, nearly always falling short, and sometimes had the wrong sign.", "Doping only moves the Fermi level in the static crystal's bands, which is crude at 10²¹ per cm³. Phonon drag and polarons are left out, and whether the crystal can be so doped or so heated isn't calculated.", "The remaining notes are on the crystal's structure and ground state.", "The gap in r²SCAN is typically 20 to 30% too narrow, by our tests."], "caution": "Some of these results are doubtful; see the notes after them.", "values": {"net_doping_per_cm3": [1e+18, 1e+19, 1e+20, 1e+21], "seebeck_coefficient_microvolt_per_K": {"300 K": [-467, -273, -113, -40], "600 K": [-582, -386, -207, -86], "900 K": [-658, -461, -272, -122]}, "seebeck_coefficient_with_scattering_by_density_of_states_microvolt_per_K": {"300 K": [-408, -217, -55, -22], "600 K": [-499, -303, -120, -33], "900 K": [-563, -366, -177, -55]}, "seebeck_coefficient_by_axis_microvolt_per_K": {"a": {"300 K": [-461, -266, -100, -8], "600 K": [-556, -359, -175, -44], "900 K": [-615, -417, -226, -70]}, "c": {"300 K": [-473, -279, -123, -50], "600 K": [-600, -404, -226, -99], "900 K": [-681, -483, -294, -137]}}, "conductivity_over_relaxation_time_1e18_per_ohm_m_s": {"300 K": [0.036, 0.36, 3.3, 21], "600 K": [0.031, 0.31, 2.9, 21], "900 K": [0.026, 0.26, 2.5, 20]}, "conductivity_over_relaxation_time_by_axis_1e18_per_ohm_m_s": {"a": {"300 K": [0.025, 0.24, 2.1, 7.8], "600 K": [0.019, 0.18, 1.6, 7.4], "900 K": [0.013, 0.13, 1.2, 6.6]}, "c": {"300 K": [0.059, 0.59, 5.7, 48], "600 K": [0.055, 0.55, 5.4, 48], "900 K": [0.052, 0.52, 5.1, 47]}}, "fermi_level_above_the_conduction_band_bottom_eV": {"300 K": [-0.08, -0.01, 0.08, 0.27], "600 K": [-0.21, -0.09, 0.04, 0.26], "900 K": [-0.39, -0.21, -0.02, 0.24]}, "conductivity_mass_in_electron_masses": {"300 K": [0.78, 0.79, 0.85, 1.3], "600 K": [0.91, 0.92, 0.98, 1.4], "900 K": [1.1, 1.1, 1.1, 1.4]}, "seebeck_mass_in_electron_masses": {"300 K": [0.82, 0.82, 0.9, 1.3], "600 K": [1.0, 1.0, 1.1, 1.5], "900 K": [1.2, 1.2, 1.3, 1.5]}, "highest_power_factor_over_relaxation_time_1e10_W_per_m_K2_s": {"300 K": 5.4, "600 K": 16, "900 K": 30}, "doping_at_that_power_factor_per_cm3": {"300 K": 4e+20, "600 K": 5e+20, "900 K": 1e+21}, "seebeck_coefficient_at_that_power_factor_microvolt_per_K": {"300 K": -71, "600 K": -116, "900 K": -122}, "with_a_coefficient_of_at_least_100_microvolt_per_K": {"highest_power_factor_over_relaxation_time_1e10_W_per_m_K2_s": {"300 K": 4.3}, "doping_at_that_power_factor_per_cm3": {"300 K": 1e+20}, "seebeck_coefficient_at_that_power_factor_microvolt_per_K": {"300 K": -101}}, "gap_of_these_bands_eV": 2.93}, "structure": {"cell": {"a": 8.802, "c": 3.954}, "sites": [["K", "3c", 0.4039, 0, 0], ["Nb", "3c", 0.7538, 0, 0.4809], ["B", "2b", "1/3", "2/3", 0.5172], ["O", "3c", 0.1796, 0, 0.5126], ["O", "3c", 0.7379, 0, 0.0157], ["O", "6d", 0.1879, 0.6847, 0.5177]], "relaxed_in": "r²SCAN", "starting_structure": "a calculated one from the Materials Project"}, "ground_state": {"method": "r²SCAN", "program": "dft", "energy_above_hull_meV_per_atom": 0, "magnetic_order": "none"}, "notes_on_the_results": {"notes": ["The bands have a gap of 2.93 eV, against a gap of 2.93 eV without spin–orbit coupling.", "Within 0.3 eV of their bottom, the conduction bands have minima at Γ (one valley).", "The highest power factor is sought among the dopings of 10¹⁷ to 10²¹ per cm³ that give the coefficient the carriers' own sign, and leave the Fermi level within 0.5 eV of the gap. At 900 K it is still rising at one of those limits. At 300 K its coefficient is under 100 μV/K in size, so the carriers' own conduction of heat would leave a poor thermoelectric."]}, "run_times": {"this_property": ["r²SCAN+SOC single point with band energies, 3 runs (20 atoms, 54 k-points): from 12 s (bands at 3 k-points) to 56 s (bands at 107 k-points) on 16 vCPUs (AMD EPYC), summing to 90 s.", "BoltzTraP2, band interpolation and Boltzmann transport (20 atoms, 36 bands, 107 irreducible k-points): 9 s on 4 vCPUs (AMD EPYC).", "BoltzTraP2, band interpolation and search for valleys (20 atoms, 36 bands, 107 irreducible k-points): 3 s on 4 vCPUs (AMD EPYC).", "Together these used 25 vCPU-minutes."]}}